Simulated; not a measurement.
{"formula": "Ti2Co3Zn2", "space_group": "R-3m", "property": "magnetocrystalline anisotropy and orbital moments", "method": {"name": "r²SCAN with spin–orbit coupling, in the projected form, by second variation, summed by tetrahedra", "program": "dft", "known_error": "On 20 ferromagnetic metals in our tests, given their measured structures and orders, it had the measured easy direction for 16 and the anisotropy constant within a factor of two for 10, but another order can reverse its sign. r²SCAN has no unique form for spins that can tilt. On 60 random magnets with small cells, in the DFT code but with smearing, older PAW data and coarser k-meshes, the spin–orbit part in its multicollinear form, which we trust less, differed from the projected form's by a median of 21%, and had the other sign for 6. In the projected form, second variation came within 10% of self-consistent runs for 56 of the 58 of those that had both."}, "notes": ["The anisotropy is for 0 K, and includes the dipolar energy. We haven't tested the orbital moments against measurements.", "The remaining notes are on the crystal's structure and ground state.", "r²SCAN puts the magnetic metals Cr, Fe and Co too low in energy beside many of their compounds, so one that has been made can seem unstable, most of all where that element is among its competing phases.", "r²SCAN can give a metal moments that are too large, or that the real one lacks, and can choose the wrong order."], "values": {"anisotropy_constant_MJ_per_m3": 0.057, "anisotropy_energy_meV_per_magnetic_atom": 0.011, "easy_axis": "c", "direction_is_clear_of_the_k_point_error": true, "orbital_moments_μB": {"spins along c": {"Ti": -0.012, "Co1": 0.038, "Co2": 0.025}, "spins along a": {"Ti": -0.008, "Co1": 0.037, "Co2": 0.035}}}, "structure": {"cell": {"a": 4.128, "c": 18.911}, "sites": [["Ti", "6c", 0, 0, 0.3862], ["Co", "3a", 0, 0, 0], ["Co", "6c", 0, 0, 0.2581], ["Zn", "6c", 0, 0, 0.1318]], "relaxed_in": "r²SCAN", "starting_structure": "a calculated one from the Alexandria database"}, "ground_state": {"method": "r²SCAN", "program": "dft", "energy_above_hull_meV_per_atom": 116, "magnetic_order": "antiferromagnetic"}, "notes_on_the_results": {"notes": ["In the calculated order, spins are parallel out to 4.13 Å, and opposed in all of the Co2–Co2 pairs at 4.20 Å and in all of the Co1–Co2 pairs at 4.88 Å. An element's sites are numbered as they come in the structure. The real crystal's pattern can be another.", "Spin–orbit coupling is added to the collinear state by second variation. In r²SCAN the spin moments within atomic spheres are Ti ±0.40, Co1 ±1.12, Co2 ±0.80 μB. The magnetic atoms are taken to be those of Co1 and Co2.", "The easy axis is c. Spins at right angles to it, along a, cost 0.0111 meV per magnetic atom more, so K = 0.057 MJ/m³, to within about 0.008 from the k-points and how they are summed.", "In meV per magnetic atom, the energy along a less that along c is made of +0.0080 from spin–orbit coupling in second variation with smearing, +0.0033 from removing the smearing and −0.0001 from the dipolar fields between the atoms (without a sample's shape). Half the change in each element's spin–orbit energy is Ti +0.0016, Co +0.0086, Zn −0.0028. That splits what two elements cause together equally between them, and would add up to the first part if second order were exact.", "Orbital moments are means over a site's atoms, projected on orthogonalised (Löwdin) atomic orbitals, in second variation, and positive where parallel to the atom's spin.", "The dipolar part is summed over the spin density of the run without spin–orbit coupling. It leaves out each atom's field on itself, taking an atom to be all the points that lie nearest to it. With touching spheres as the atoms, it would be +0.0003 meV per magnetic atom, in place of −0.0001.", "In its projected form, r²SCAN sees the spin density only along the direction that is being tested, so a tilt of the spins away from that direction has no exchange field.", "The finest k-mesh has 2,048 points. The directions' energies are summed on it by tetrahedra, which have no smearing but converge more slowly with the k-mesh. The density, the spin and orbital moments and the elements' shares have a Gaussian smearing of 0.1 eV. The PAW data and the cutoff, of 561 eV, are the defaults of the DFT code."]}, "run_times": {"this_property": ["r²SCAN single point (14 atoms, 256 k-points, spin-polarised): 57 s on 4 vCPUs (Intel Xeon).", "NumPy and SciPy, dipolar sum over the spin density: 13 s on 4 vCPUs (Intel Xeon).", "r²SCAN single point with force-theorem magnetic anisotropy, continued from the converged state, 2 runs (14 atoms, 256 k-points, spin-polarised): 3.8 min and 14 min (2,048-point k-mesh for the non-self-consistent bands) on 4 vCPUs (Intel Xeon).", "Together these used 76 vCPU-minutes."]}}